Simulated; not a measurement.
{"series": "Ti adatoms at steps of Ni", "what_changes": "the step", "about": "These values are gathered from the members' own records, and the series may have further members that aren't given here. A pair of members is compared in the methods that have both. The methods disagree on it if two put it in opposite orders, each by more than any stated margin, and it's otherwise too close to tell if one is within that margin. Signs are counted likewise. A percentage is null where the mean size is within the margin. Agreement between methods doesn't show that they're right.", "quantities": [{"quantity": "barrier for hopping along the step's foot, in eV", "methods_and_checks": ["Plane-wave PAW in the DFT code. Sites and paths were searched on a learned potential that was corrected to each member's first method, and were converged in every semilocal one, while any hybrid's values are single points. The steps lie only four to six rows apart, and wider terraces weren't tried. That, the slab's thinness and its k-mesh can each move a small value by a large part of itself. A barrier for hopping is the highest saddle on the lowest route that was found from the adatom's lowest site to a copy of it, less that site's energy. Against 5 measured barriers along steps, r²SCAN+rVV10's median error is 35% (0.27 eV), and against 10 measured Ehrlich–Schwoebel barriers it is 0.15 eV (120% of their mean size), with 0.68 eV the worst. PBEsol's are 39% and 136%, and RPBE's 30% and 98%. Always guessing the median measured value would err by 18% and 0.05 eV (44%), so both miss our marks. It was noticed afterwards that one measured descent probably counts from a trap at the step's brink. Counted so, r²SCAN+rVV10's median error falls to 0.10 eV (85%), which still misses. Real steps have kinks, at which descent can be easier."], "members": [{"member": "a B step (with a triangular microfacet) of Ni(111)", "RPBE": 0.132, "r²SCAN+rVV10": 0.134}, {"member": "a close-packed step of Ni(100)", "RPBE": 0.377, "r²SCAN+rVV10": 0.377}, {"member": "an A step (with a square microfacet) of Ni(111)", "RPBE": 0.294, "r²SCAN+rVV10": 0.252}], "agreement": {"margin": 0.02, "r²SCAN+rVV10 against RPBE": {"on_each_member's_sign": {"agree": 3, "disagree": 0}, "on_each_pair's_order": {"agree": 3, "disagree": 0}, "mean_difference": -0.0133, "mean_absolute_difference_as_percent_of_the_mean_size": 5.5, "mean_absolute_difference_in_changes_between_members_as_percent_of_their_mean_size": 18.0}}}, {"quantity": "Ehrlich–Schwoebel barrier, by a hop, in eV", "methods_and_checks": ["Plane-wave PAW in the DFT code. Sites and paths were searched on a learned potential that was corrected to each member's first method, and were converged in every semilocal one, while any hybrid's values are single points. The steps lie only four to six rows apart, and wider terraces weren't tried. That, the slab's thinness and its k-mesh can each move a small value by a large part of itself. An Ehrlich–Schwoebel barrier is the descent's saddle less that of the terrace's hop. Against 5 measured barriers along steps, r²SCAN+rVV10's median error is 35% (0.27 eV), and against 10 measured Ehrlich–Schwoebel barriers it is 0.15 eV (120% of their mean size), with 0.68 eV the worst. PBEsol's are 39% and 136%, and RPBE's 30% and 98%. Always guessing the median measured value would err by 18% and 0.05 eV (44%), so both miss our marks. It was noticed afterwards that one measured descent probably counts from a trap at the step's brink. Counted so, r²SCAN+rVV10's median error falls to 0.10 eV (85%), which still misses. Real steps have kinks, at which descent can be easier."], "members": [{"member": "a B step (with a triangular microfacet) of Ni(111)", "RPBE": 0.877}, {"member": "a close-packed step of Ni(100)", "RPBE": 0.718, "r²SCAN+rVV10": 1.008}, {"member": "an A step (with a square microfacet) of Ni(111)", "RPBE": 0.887}]}, {"quantity": "Ehrlich–Schwoebel barrier, by exchange, in eV", "methods_and_checks": ["Plane-wave PAW in the DFT code. Sites and paths were searched on a learned potential that was corrected to each member's first method, and were converged in every semilocal one, while any hybrid's values are single points. The steps lie only four to six rows apart, and wider terraces weren't tried. That, the slab's thinness and its k-mesh can each move a small value by a large part of itself. An Ehrlich–Schwoebel barrier is the descent's saddle less that of the terrace's hop. Against 5 measured barriers along steps, r²SCAN+rVV10's median error is 35% (0.27 eV), and against 10 measured Ehrlich–Schwoebel barriers it is 0.15 eV (120% of their mean size), with 0.68 eV the worst. PBEsol's are 39% and 136%, and RPBE's 30% and 98%. Always guessing the median measured value would err by 18% and 0.05 eV (44%), so both miss our marks. It was noticed afterwards that one measured descent probably counts from a trap at the step's brink. Counted so, r²SCAN+rVV10's median error falls to 0.10 eV (85%), which still misses. Real steps have kinks, at which descent can be easier."], "members": [{"member": "a B step (with a triangular microfacet) of Ni(111)", "RPBE": 0.117}, {"member": "a close-packed step of Ni(100)", "RPBE": 0.0, "r²SCAN+rVV10": 0.353}, {"member": "an A step (with a square microfacet) of Ni(111)", "RPBE": 0.26}]}, {"quantity": "energy at the step's foot, from the terrace, in eV", "methods_and_checks": ["Plane-wave PAW in the DFT code. Sites and paths were searched on a learned potential that was corrected to each member's first method, and were converged in every semilocal one, while any hybrid's values are single points. The steps lie only four to six rows apart, and wider terraces weren't tried. That, the slab's thinness and its k-mesh can each move a small value by a large part of itself. It is negative where the step's foot binds the adatom more strongly than the terrace does. It wasn't checked against measurements."], "members": [{"member": "a B step (with a triangular microfacet) of Ni(111)", "RPBE": -0.707}, {"member": "a close-packed step of Ni(100)", "RPBE": -0.469, "r²SCAN+rVV10": -0.441}, {"member": "an A step (with a square microfacet) of Ni(111)", "RPBE": -0.878}]}, {"quantity": "adsorption energy at the step's foot, in eV", "methods_and_checks": ["Plane-wave PAW in the DFT code. Sites and paths were searched on a learned potential that was corrected to each member's first method, and were converged in every semilocal one, while any hybrid's values are single points. The steps lie only four to six rows apart, and wider terraces weren't tried. That, the slab's thinness and its k-mesh can each move a small value by a large part of itself. An adsorption energy is from the clean slab and the free atom, and is negative where the atom binds. Against 26 measured adsorption energies of metal atoms, nearly all on metals, r²SCAN+rVV10's median error is 26% (0.53 eV; always guessing the measured median gives 15%), and it binds too strongly in 21. That misses our mark of 10%."], "members": [{"member": "a B step (with a triangular microfacet) of Ni(111)", "RPBE": -5.539, "r²SCAN+rVV10": -5.561}, {"member": "a close-packed step of Ni(100)", "RPBE": -5.713, "r²SCAN+rVV10": -5.764}, {"member": "an A step (with a square microfacet) of Ni(111)", "RPBE": -5.709, "r²SCAN+rVV10": -5.751}], "agreement": {"margin": 0.02, "r²SCAN+rVV10 against RPBE": {"on_each_member's_sign": {"agree": 3, "disagree": 0}, "on_each_pair's_order": {"agree": 2, "disagree": 0, "too_close_to_tell": 1}, "mean_difference": -0.0383, "mean_absolute_difference_as_percent_of_the_mean_size": 0.7, "mean_absolute_difference_in_changes_between_members_as_percent_of_their_mean_size": 16.7}}}]}